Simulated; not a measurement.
{"formula": "Na2ZnBr4", "space_group": "Pnma", "property": "relaxed structure and formation energy", "method": {"name": "r²SCAN+rVV10", "program": "dft", "known_error": "On compounds with a large volume per atom in our tests, it missed measured formation enthalpies by 0.06 eV per atom and volumes by 1.7% on average. Its competing phases and elements may have used any of our builds. Put on one zero, their energies agreed within 0.13 meV per atom in nine of ten, but about one magnetic run in fifty ended in another state."}, "notes": ["A learned potential took the relaxation's first steps, and DFT finished it. No distortion of lower symmetry was looked for, except any that an order of spins or orbitals brings, so the crystal may be unstable against one.", "The hull is built from a list of measured and predicted phases of these elements, in the same method. Most of those were relaxed by a learned potential and then loosely by DFT, which in a few left the potential's cell as it was.", "A label such as Na1 counts that element's sites, in the structure's order.", "The formation energy is relative to bcc Na, hcp Zn and solid Br₂.", "The gap of a halide in r²SCAN+rVV10 is typically 25 to 35% too narrow, by our tests."], "structure": {"cell": {"a": 14.264, "b": 8.386, "c": 6.713}, "sites": [["Na", "4a", 0, 0, 0], ["Na", "4c", 0.2323, 0.25, 0.4897], ["Zn", "4c", 0.4101, 0.25, 0.9033], ["Br", "4c", 0.0671, 0.25, 0.7378], ["Br", "4c", 0.4094, 0.25, 0.258], ["Br", "8d", 0.1671, 0.5216, 0.254]], "relaxed_in": "r²SCAN+rVV10", "before_relaxation": {"source": "a measured one from the Crystallography Open Database", "space_group": "Pnma", "cell": {"a": 14.463, "b": 8.53, "c": 6.766}, "sites": [["Na", "4a", 0, 0, 0], ["Na", "4c", 0.2298, 0.25, 0.4924], ["Zn", "4c", 0.4107, 0.25, 0.9067], ["Br", "4c", 0.0648, 0.25, 0.7366], ["Br", "4c", 0.4062, 0.25, 0.2592], ["Br", "8d", 0.1684, 0.5245, 0.2561]]}}, "values": {"formation_energy_eV_per_atom": -1.464, "energy_above_hull_meV_per_atom": 0, "cohesive_energy_eV_per_atom": 2.87, "band_gap_eV": 4.43, "gap_is_direct": true, "least_direct_gap_eV": 4.43, "density_g_per_cm3": 3.56, "volume_Å3_per_atom": 28.68, "magnetic_order": "none", "dimensions_of_bonding": 3, "is_polar": false, "nearest_neighbours_Å": {"Zn–Br": 2.38, "Na–Br": 2.89}, "neighbours": {"Na1": "6 Br (2 at 2.90, 2 at 2.94 and 2 at 2.95 Å) [NaBr₆ octahedron, angles 83 to 97°]", "Na2": "6 Br at 2.89 to 2.98 Å [NaBr₆ octahedron, angles 80 to 102°]", "Zn": "4 Br (1 at 2.38 and 3 at 2.43 Å) [ZnBr₄ tetrahedron, angles 104 to 114°]", "Br1": "1 Zn at 2.43 Å and 3 Na (1 at 2.89 and 2 at 2.90 Å)", "Br2": "1 Zn at 2.38 Å and 3 Na (2 at 2.95 and 1 at 2.97 Å)", "Br3": "1 Zn at 2.43 Å and 3 Na (1 at 2.92, 1 at 2.94 and 1 at 2.98 Å)"}, "shortest_distances_of_other_pairs_Å": {"Na–Zn": 3.66}, "lowest_mixture_of_other_formulas": [{"formula": "NaBr", "space_group": "Fm-3m", "share_of_atoms": 0.571, "formation_energy_eV_per_atom": -1.8, "structure_is_from": "the Materials Project"}, {"formula": "ZnBr2", "space_group": "I4_1/acd", "share_of_atoms": 0.429, "formation_energy_eV_per_atom": -1.011, "structure_is_from": "the Materials Project"}], "energy_above_that_mixture_meV_per_atom": -2}, "measured": ["Measured at an unlisted temperature: a = 14.463 Å, b = 8.530 Å and c = 6.766 Å (Pfitzner et al., Zeitschrift für anorganische und allgemeine Chemie 619, 993, 1993; COD 1517838). The relaxed volume is 3.8% smaller. In the measured cell, the relaxed fractional coordinates put every atom within 0.05 Å of its measured place.", "Measured: volume 29.81 Å³/atom (diffraction)."], "notes_on_the_results": {"notes": ["Through its 6 Br, Na1 shares edges with 4 Na and 2 Zn, and corners with 4 Na (Na–Br–Na 122 to 128°) and 2 Zn. Through its 6 Br, Na2 shares edges with 2 Na and 1 Zn, and corners with 8 Na (Na–Br–Na 122 to 132°) and 4 Zn. Through its 4 Br, Zn shares edges with 3 Na, and corners with 6 Na.", "Learned potentials relaxed some other structures of this formula and put them higher, and DFT didn't calculate them, so one may still be lower. The nearest are in space groups P2_1 and P2_1/c, and are estimated to lie about 35 and 40 meV per atom higher.", "The relaxed crystal is itself among the listed phases, one from the Materials Project, and the Materials Project or the COD lists a sample in its space group.", "No moments survive from a start with parallel spins.", "The band gap is direct, at Γ."]}, "run_times": {"relaxation_and_ground_state": ["The learned potential PET-MAD, first guess at the structure, which DFT may not use (28 atoms): 12 s on 4 vCPUs (Intel Xeon).", "r²SCAN+rVV10 single point, 2 runs (28 atoms): 35 s (12 k-points, spin-polarised) and 54 s (48 k-points) on 4 vCPUs (Intel Xeon).", "r²SCAN+rVV10 relaxation (28 atoms, 12 k-points, 5 steps): 19 s on 4 vCPUs (AMD EPYC 9R45).", "r²SCAN+rVV10 single point with band energies (28 atoms, 12 k-points, bands at 72 k-points): 3 s on one H100 GPU.", "r²SCAN+rVV10 single point with band energies (28 atoms, 12 k-points, bands at 7 k-points): 12 s on 4 vCPUs (AMD EPYC 9R45).", "Together these used 8.8 vCPU-minutes and 3 s of an H100."]}}